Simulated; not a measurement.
{"formula": "KNaGeO3", "space_group": "Pna2_1", "property": "large polarons", "method": {"name": "r²SCAN, by Fröhlich's model and Feynman's solution of it, from the band masses, the Born charges and the vibrations at Γ", "program": "dft", "known_error": "In our tests on six simple semiconductors and halides, the electrons' coupling lay within 20% of the value that follows from measurements in five (listed by Devreese, arXiv:cond-mat/0004497) and was half of it in CuCl (whose measured phonon we took from memory), and holes, edges of d or f bands and compounds of Pb, Bi or Po weren't tested."}, "notes": ["Masses are in electron masses, at the polar phonons' energy from each band edge, and α is the Fröhlich coupling. The model leaves out short-range forces, which can trap a carrier whatever its α.", "The remaining notes are on the crystal's structure and ground state.", "The gap in r²SCAN is typically 20 to 30% too narrow, by our tests."], "caution": "Some of these results are doubtful; see the notes after them.", "structure": {"cell": {"a": 6.89, "b": 10.643, "c": 4.765}, "sites": [["K", "4a", 0.1153, 0.2351, 0], ["Na", "4a", 0.1221, 0.9175, 0.0165], ["Ge", "4a", 0.1296, 0.5501, 0.9772], ["O", "4a", 0.0839, 0.531, 0.6031], ["O", "4a", 0.1341, 0.7078, 0.0444], ["O", "4a", 0.1633, 0.9614, 0.5352]], "relaxed_in": "r²SCAN", "starting_structure": "a calculated one from the Materials Project"}, "values": {"electron_frohlich_coupling": 3.09, "electron_polaron_binding_meV": 142, "electron_polaron_mass_m_e": 0.84, "hole_frohlich_coupling": 13.9, "hole_polaron_binding_meV": null, "hole_polaron_mass_m_e": null, "mean_longitudinal_polar_phonon_meV": 44}, "ground_state": {"method": "r²SCAN", "program": "dft", "energy_above_hull_meV_per_atom": 0, "magnetic_order": "none"}, "notes_on_the_results": {"notes": ["ε∞ is 2.69 and ε₀ is 8.43, and 1/ε∞ − 1/ε₀, as a mean over directions, is 0.251. The longitudinal polar modes that screen most lie between 16 and 103 meV. One mean stands for them only roughly.", "Electrons, at Γ: the conductivity mass is 0.44, and α uses ⟨√m⟩² = 0.44. Summed over the polar modes, α is 3.09, and with a mean phonon of 44 meV the length √(ħ/2mω) is 14.0 Å. The polaron is bound by 142 meV, and its mass is 0.84.", "Holes, at Γ: the conductivity mass is 5.9, and α uses ⟨√m⟩² = 9.7. Summed over the polar modes, α is 13.86, and with a mean phonon of 45 meV the length √(ħ/2mω) is 2.9 Å. The polaron is bound by 1050 meV, and its mass is 60000. With the band's anisotropy, the coupling is taken to add to the polaron's mass as α = 27.18 would in a round band. By direction and band, the masses run from about 1.8 to 62 or more, so one mass stands for them only roughly. The polaron's binding and mass count as no value, since so strongly coupled a carrier may well trap itself and hop, which a large polaron's model doesn't describe."]}, "run_times": {"this_property": ["r²SCAN DFPT Γ-point phonons, permittivity and Born charges with their ground state (24 atoms, 36 k-points, further k-points of its own for the field's response): 79 s on 16 vCPUs (AMD EPYC).", "r²SCAN single point with band energies (24 atoms, 36 k-points, bands at 56 k-points): 19 s on 16 vCPUs (Intel Xeon).", "Together these used 26 vCPU-minutes."]}}